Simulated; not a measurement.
{"formula": "Ba2CuHgO4", "space_group": "P4/mmm", "property": "magnetic ground state among collinear orders", "method": {"name": "r²SCAN", "program": "dft", "known_error": "On insulators without a U in our tests, it told rightly whether a magnet has a net moment or is an antiferromagnet in 124 of 135, missed measured ordered moments by 0.4 μB on average, and gave an order to 9 of 22 that really have none. Its competing phases and elements may have used one too. Put on one zero, their energies agreed within 0.13 meV per atom in nine of ten, but about one magnetic run in fifty ended in another state."}, "notes": ["The moments are spins alone, and a site's is that within a sphere whose radius is about 0.4 of its atom's shortest bond.", "The values with spin–orbit coupling rest on a further run, with no atom moved and the spins started along c. All the others leave it out."], "caution": "Some of these results are doubtful; see the notes after them.", "values": {"magnetic_order": "antiferromagnetic", "kind_of_order_is_decided_in_this_method": true, "net_moment_μB_per_formula_unit": 0.0, "site_moments_μB": {"Cu": [0.48, -0.48]}, "with_spin_orbit": {"sizes_of_spin_moments_μB": {"Cu": 0.48}}, "without_it_on_the_same_k_points": {"sizes_of_spin_moments_μB": {"Cu": 0.48}}, "list_of_orders": [{"order": "the ground state's order (spins opposed in all of the Cu–Cu pairs at 3.88 Å and all at 9.65 Å)", "energy_meV_per_magnetic_atom": -55}, {"order": "spins opposed in all of the Cu–Cu pairs at 3.88 Å and none at 9.65 Å", "energy_meV_per_magnetic_atom": -55}, {"order": "no moments", "energy_meV_per_magnetic_atom": -1.6}, {"order": "parallel spins (0.1 μB on Cu)", "energy_meV_per_magnetic_atom": 0}]}, "structure": {"cell": {"a": 3.888, "c": 9.632}, "sites": [["Ba", "2g", 0, 0, 0.196], ["Cu", "1c", 0.5, 0.5, 0], ["Hg", "1d", 0.5, 0.5, 0.5], ["O", "2f", 0, 0.5, 0], ["O", "2h", 0.5, 0.5, 0.2948]], "relaxed_in": "r²SCAN", "starting_structure": "a calculated one from the Materials Project"}, "ground_state": {"method": "r²SCAN", "program": "dft", "energy_above_hull_meV_per_atom": 0}, "notes_on_the_results": {"notes": ["By their coarse meshes of k-points, the list's energies can be several meV off.", "Spins are opposed in all of the Cu–Cu pairs at 3.89 Å and in none at 5.50 Å. The spins form alternating (111) layers, 2.6 Å apart. The pairs that O bridges at over 140° are Cu–O–Cu at 3.89 Å (180°), all opposed.", "This is the lowest state found from nine collinear starts. The list's distances and energies, per Cu, are from rougher runs with fewer k-points, on the structure relaxed from parallel spins. With the two compared states relaxed and with the full k-points, this state lies 52 meV per Cu below the state without moments. In the list, the states at −1.6 and 0 are metals.", "Without a U, the gap in r²SCAN of a compound with moments on an open d shell can be several times too narrow."]}}